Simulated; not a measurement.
{"formula": "In2(HPO3)3", "space_group": "P6_3/m", "property": "lattice thermal conductivity", "of": {"temperature_K": 600}, "method": {"name": "the phonons' Boltzmann equation with three-phonon, four-phonon and isotope scattering, and wave-like tunnelling between branches, on forces from r²SCAN", "program": "The DFT code, phono3py 4.13 and FourPhonon 1.3, with our own scripts for the force constants", "known_error": "In our tests near 300 K, some in PBEsol, crystals that were too anharmonic for this method or had imaginary modes came out at 0.3 to 4 times the measured value."}, "notes": ["An element's sites are numbered in the order in which the structure lists them.", "Wavevectors q are in the reciprocal axes of the conventional cell.", "The remaining notes are on the crystal's structure and ground state.", "The gap in r²SCAN is typically 20 to 30% too narrow, by our tests."], "caution": "Some of these results are doubtful; see the notes after them.", "values": {"conductivity_W_per_m_K": null}, "structure": {"cell": {"a": 8.318, "c": 7.731}, "sites": [["In", "4f", "1/3", "2/3", 0.0432], ["H", "6h", 0.0293, 0.1863, 0.25], ["P", "6h", 0.3483, 0.0404, 0.25], ["O", "6h", 0.1301, 0.5073, 0.25], ["O", "12i", 0.1508, 0.7292, 0.5844]], "relaxed_in": "r²SCAN", "starting_structure": "a measured one from the Crystallography Open Database"}, "ground_state": {"method": "r²SCAN", "program": "dft", "energy_above_hull_meV_per_atom": 0, "magnetic_order": "none"}, "notes_on_the_results": {"notes": ["The conductivity isn't settled, since the calculation gives its phonons a mean width of 15.6% of their frequencies, counting none as over 100%, which is too wide for the method, whose limit is 8%. That width may be the method's error, since the crystal has stiff bonds, with phonons up to 2513 cm⁻¹, and where such bonds swing, as in a molecular ion, this method can overstate four-phonon scattering. Without four-phonon scattering, whose calculated rates are unsure once they are so high, the mean width would be 5.6%. The fitted force constants give no imaginary phonon.", "The solution itself came to 0.95 W/(m K), as a mean over directions. That and the figures below may be far off, and count as no values. In our tests, crystals that were too anharmonic mostly came out at 0.4 to 0.9 times their measured conductivities, but CuI at 4 times. The force constants were fitted to the forces in 44 randomly displaced supercells, with Born charges found by perturbation theory with r²SCAN.", "By direction, the solution came to 0.79 W/(m K) in the plane of a and b, and 1.27 along c.", "The heat capacity is 2.43 MJ/(m³ K). In displacements as large as classical thermal motion's, the cubic forces are 21% of the harmonic ones. The strongest bonds set that figure, which says little of a loosely held atom. Over all the modes, most of which carry little heat, the phonons' widths are on average 15.6% of their frequencies, and would be 5.6% without four-phonon scattering. Four-phonon collisions make 63% of the scattering of those that carry the heat.", "Half of the heat is carried by phonons below 35 cm⁻¹, and nine tenths below 209, in a spectrum that reaches 2513 and whose widest gap runs from 1263 to 2508. Half is carried by free paths of over 6.3 nm, in modes that hold 0.42% of the heat capacity. Half is carried by phonons that are faster than 2.2 km/s, and half by those that live longer than 1.8 ps. These medians follow whichever modes still carry the heat, so more scattering can raise them.", "By frequency, in steps of 200 cm⁻¹ from zero, the shares of the heat are 90, 2, 1, 0, 1 and 4%, with 2% above 1200. By branch, counted from the lowest at each wavevector, the first 6 carry 16, 32, 28, 3, 1 and 1%, and the other 96 together 19%.", "These are the 8 modes with the largest shares of the heat on this mesh of 175 wavevectors, each with its number of equivalent wavevectors, its frequency, speed and lifetime, and their joint share: branch 3 at q = (1/5, 0, 1/7), ×12, 41 cm⁻¹, 4.2 km/s, 1.8 ps, 10.1%; branch 3 at q = (0, 0, 1/7), ×2, 32 cm⁻¹, 5.1 km/s, 8.7 ps, 9.4%; branch 2 at q = (1/5, 0, 0), ×6, 21 cm⁻¹, 2.2 km/s, 9.2 ps, 8.8%; branch 2 at q = (1/5, 0, 1/7), ×12, 23 cm⁻¹, 2.0 km/s, 6.3 ps, 7.8%; branch 1 at q = (0, 0, 1/7), ×2, 15 cm⁻¹, 2.4 km/s, 15 ps, 3.6%; branch 2 at q = (0, 0, 1/7), ×2, 15 cm⁻¹, 2.4 km/s, 15 ps, 3.6%; branch 3 at q = (1/5, 0, 0), ×6, 24 cm⁻¹, 2.3 km/s, 3.2 ps, 3.4%; branch 2 at q = (1/5, 0, 2/7), ×12, 34 cm⁻¹, 2.1 km/s, 3.0 ps, 3.2%. The modes nearest Γ also stand for the longer waves that the mesh misses, so their shares, and those of the lowest frequencies, depend on the mesh. The four-phonon rates are sampled at random, so the lifetime and share of a mode that is scattered mostly that way can be far off.", "It would be 96% higher without four-phonon scattering, the same with one isotope of each element, and the same by relaxation times. Tunnelling between modes gives 67% of it, or 0.64 W/(m K), which is left out of the shares of the heat above. Our own correction for the longest sound waves, which phono3py's mesh samples poorly, gives 5% of the conductivity. In grains of 100 nm, whose walls scatter every phonon, it is 0.92 W/(m K), or 97% as much. That includes 0.64 W/(m K) of tunnelling, which was calculated again with the walls' scattering added to the modes' widths. Of the heat in those grains, tunnelling aside, half is carried below 37 cm⁻¹ and nine tenths below 331, and the lowest three branches carry 74%. With tunnelling, the conductivity within such a grain is 0.78 W/(m K) along a, 0.78 along b and 1.20 along c. Tunnelling isn't calculated again for the mean values without four-phonon scattering and with one isotope of each element, but is held at 0.64 W/(m K).", "By the fitted force constants, the lowest optical mode at Γ is 58 cm⁻¹, with 60% of its kinetic energy on O (54% on O2) and 33% on In; and the lowest mode of the waves that double the cell, at M, is 25 cm⁻¹, moving the atoms mostly perpendicular to c, with 53% of its kinetic energy on In, 29% on O (20% on O2) and 16% on P. Under 40 cm⁻¹ the fit can be off by tens of cm⁻¹, and can hide a weak instability. A mode can be low because its atoms are heavy, so these shares needn't show which atom is held most loosely.", "At 600 K its phonons are strongly damped. Heat then also shifts their frequencies, which is left out, and can change the value by a third or more. The widths and the four-phonon share may be too high, and the conductivity too low, since the crystal has stiff bonds, with phonons up to 2513 cm⁻¹, and where such bonds swing, as in a molecular ion, this method can overstate four-phonon scattering. Hydrogen's zero-point motion is large, and its effect on the force constants is left out. In our test, r²SCAN gave LiH 1.5 times its measured conductivity, and NaH 3 times a pressed pellet's.", "A separate calculation of its harmonic spectrum, by frozen waves, found no imaginary mode at its own wavevectors."]}, "run_times": {"this_property": ["Drawing of randomly displaced supercells: 3 s on 4 vCPUs (AMD EPYC).", "r²SCAN single point, 48 runs: from 4 s (102 atoms, 2 k-points) to 35 s (102 atoms, 2×2×2 k-mesh) on 16 vCPUs, summing to 14 min.", "r²SCAN DFPT permittivity and Born charges with their ground state (34 atoms, 3×3×3 k-mesh, further k-points of its own for the field's response): 23 s on 16 vCPUs (Intel Xeon).", "phono3py and FourPhonon, phonon Boltzmann transport with three-phonon scattering and randomly sampled four-phonon processes, after a fit of force constants to given forces (34 atoms, 175 three-phonon q-points): 5.0 min on 16 vCPUs (AMD EPYC).", "Together these used 5.1 vCPU-hours."]}}